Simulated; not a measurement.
{"step": "CH3CH(CH3)OH* → CH3CH(CH3)O* + H*", "covered_by": "(Cp)*, 3 in the cell, or 1.9 a nm²", "abbreviations": {"Cp": "cyclopentadienyl, C5H5"}, "face": "Rh(111)", "about": "Part of a network of reactions for the thermal atomic layer deposition of Rh on itself. The slab was cut from the crystal at rev-vdW-DF2's lattice (a = 3.811 Å), and is 6.6 Å thick, with its lowest 50% of atoms held. In rev-vdW-DF2's tests of this slab with Cl, CO and an adatom, a finer k-mesh than the energies' moved an energy of adsorption by up to 0.01 eV (0.6%), a wider cell (where the site was the same) by 0.04 eV (2.1%), and more held layers by 0.06 eV (3.0%), where the percentages are of those energies' mean size. The clean slab has no moment in rev-vdW-DF2, but r²SCAN+rVV10 has a magnetic state that is 3 meV an atom lower, which isn't used.", "method": "Plane-wave PAW DFT in our DFT code. rev-vdW-DF2 made the structures and vibrations, from starts that learned potentials proposed, and r²SCAN+rVV10, optB88-vdW and RPBE are single points on those structures. optB88-vdW is close kin to rev-vdW-DF2, so their agreement shows little. RPBE has no dispersion, so it binds large fragments too weakly, to the slab and to each other. A star marks what is adsorbed. Energies are electronic, with no zero-point energy unless they say so. PET-MAD ran with D3 dispersion. The slab is Rh100, with its lowest 50 atoms held, in a cell of 1.57 nm² by 25 Å, with a dipole correction. Its k-mesh is 2×2 shifted for structures and 3×3 for energies, which are extrapolated from a Gaussian smearing of 0.2 eV. Each energy had a search for lower electronic states. rev-vdW-DF2's also tested for a magnet, and the other methods have spin only where it found one. In a bond or a structure the slab's atoms are marked (s) and the layer's (l), and z is from the slab's highest atom under the layer alone. Atoms count as bonded within 1.22 times the sum of their covalent radii plus 0.1 Å, and hollows of different stacking aren't told apart. Wavenumbers are with the slab held still, so by the reduced mass the stretch of a bond to one of its atoms is too low, by up to about half where that atom is much the lighter. The layer is held still too, so the stretch of a heavy atom's bond to one of its light atoms can be several times too low. The layer's copies are spectators, and whatever the equation names is added to them. Every structure has that same count, which stay whole on the slab but are arranged anew, and its energy is taken against the layer alone, as its own search arranged it, which needn't be the lowest way. What is added can squeeze the spectators into the rest of a small cell, which can cost more than on a wide face at this coverage. Only a metal atom that is added, bare or in a complex, may bond to spectators, and not if one of its ligands is their like. Any other bond to one counts as another species, and so as another step. Whether such a layer would form, or last at a process's temperature, isn't tested here. Each reactant and product is at its lowest found, in a cell of its own with the whole layer.", "the_layer_alone_in_rev-vdW-DF2": {"copies_by_their_bonds": {"C to 1 Rh (×5)": 3}}, "search": "The learned potential PET-MAD began 18 scans and 40 guesses with the bonds half made, tried tops in 64 further arrangements of the spectators, and refined the lowest. DFT tried 3 of its lowest paths, and a lower one may exist. Moves between sites, of the spectators too, are taken to be faster than the step.", "known_errors": ["Against 15 barriers of small molecules on Ru, Rh, Ir and NiAl, derived from measurements (three are those of functionals that match molecular beams, one of them RPBE), the mean absolute error was 0.41 eV (46% of the mean size) in rev-vdW-DF2, 0.50 (55%) in r²SCAN+rVV10, 0.35 (39%) in optB88-vdW and 0.16 (18%) in RPBE. On average rev-vdW-DF2 put the 7 from the gas 0.56 eV (77%) too low, the 5 splittings on the surface 0.29 eV (31%) too low and the 3 recombinations 0.28 eV (22%) too high. In rev-vdW-DF2, 29 differences between them of over 0.2 eV (0.87 on average) were 58% off, and 86% had the right sign. So rev-vdW-DF2 missed our pass mark (0.2 eV and 25%, with differences under 50% off and 85% right in sign). RPBE met it. Trends between faces are barely tested. No measured case had a halogen, a precursor or a large ligand, or was on Mo or a silicide.", "That check is of clean faces. Among spectators only two values were checked, water's binding among O on Ru and CO's barrier to burning among O on Rh (with 0.44 of a layer, against the measured 0.5), and the mean absolute error was 0.18 eV (20% of the mean size) in rev-vdW-DF2, 0.33 (37%) in r²SCAN+rVV10, 0.18 (21%) in optB88-vdW and 0.27 (30%) in RPBE. These are too few for a pass.", "A lower arrangement may exist. A fragment that is no step's reactant has seldom had such a start.", "Of 161 random states and tops on covered faces, a search twice as long from another seed found one lower by over 0.1 eV for 29 (18%), by 1.12 eV at most, and only a higher one for 25. It found one for 1 of the 2 that had none.", "In 14 random cases with no spin in the narrower cells, VASP's r²SCAN+rVV10 gave the saddles' heights over their two ends within 0.008 eV of this program's on average (1.0% of their mean size), and 0.04 eV at worst."], "outcome": "The top is a saddle that was converged on DFT's forces, with a negative curvature along its mode. DFT relaxations from its two sides gave the structures before and after it. Those could stop at 0.05 eV/Å, so either may be a shelf and no true minimum.", "top_above_the_reactants_eV": {"covered": {"rev-vdW-DF2": 0.58, "r²SCAN+rVV10": 0.59, "optB88-vdW": 0.62, "RPBE": 0.88, "range": "0.30 eV, 45% of their mean size (0.04 eV without RPBE)"}, "clean": {"rev-vdW-DF2": 0.79, "r²SCAN+rVV10": 0.83, "optB88-vdW": 0.84, "RPBE": 0.97}}, "top_above_the_free_molecule_eV": {"covered": {"rev-vdW-DF2": -0.11, "r²SCAN+rVV10": -0.27, "optB88-vdW": -0.18, "RPBE": 1.17, "range": "1.44 eV, 333% of their mean size (0.16 eV without RPBE)", "signs": "differ, but only by RPBE's"}, "clean": {"rev-vdW-DF2": -0.03, "r²SCAN+rVV10": -0.2, "optB88-vdW": -0.06, "RPBE": 1.02}}, "rise_of_the_top_from_the_clean_face_eV": {"rev-vdW-DF2": -0.08, "r²SCAN+rVV10": -0.07, "optB88-vdW": -0.12, "RPBE": 0.14, "range": "0.26 eV, 254% of their mean size (0.05 eV without RPBE)", "signs": "differ, but only by RPBE's"}, "rates": {"about": "By transition-state theory, at kT/h over the highest in free energy of the top and the two sides, with no tunnelling, diffusion or count of equivalent paths. Where two fragments meet, a constant is per site, and is to be multiplied by both coverages. The adsorbate's atoms vibrate harmonically on a rigid slab, with imaginary modes and those under 50 cm⁻¹ raised to that, which understates the entropy of what is loosely bound. They leave out the layer's own vibrations and the entropy of its arrangements. The products apart have no energy here, so no rise to them is counted.", "°C": [200, 300, 400], "forward": {"rev-vdW-DF2_zero_point_change_to_the_top_eV": -0.23, "rev-vdW-DF2_prefactor_over_the_top_at_300_°C_per_s": "2.7e+12", "log10_rate_constant_per_s": {"rev-vdW-DF2": [8.6, 9.3, 9.8], "r²SCAN+rVV10": [8.5, 9.3, 9.8], "optB88-vdW": [8.2, 8.9, 9.5], "RPBE": [5.4, 6.7, 7.6], "range": [3.2, 2.6, 2.2], "range_without_RPBE": [0.4, 0.4, 0.3]}}, "from_the_gas": {"about": "Of an ideal gas that is trapped at every collision, and then either leaves or takes this step, on 15 sites a nm². It assumes a free way to where the path begins, which may be a ready hole in the layer, so the real chance may be orders of magnitude lower.", "collisions_per_site_and_s_at_10_Pa": [10000.0, 9500.0, 8700.0], "log10_chance_per_collision_if_the_way_in_is_free": {"rev-vdW-DF2": [-1.1, -1.5, -1.8], "r²SCAN+rVV10": [-0.1, -0.4, -0.7], "optB88-vdW": [-0.5, -0.9, -1.3], "RPBE": [-14.7, -12.7, -11.3], "range": [14.6, 12.3, 10.6], "range_without_RPBE": [1.0, 1.1, 1.1]}}}, "in_rev-vdW-DF2": {"apart": {"CH3CH(CH3)OH*": "O to 1 Rh", "H*": "H to 3 Rh"}, "along_the_path": {"before": {"eV_against_the_top_on_the_structures_mesh": -0.63, "parting_O11–H12_Å": 0.99, "bonded": "O to 1 Rh"}, "top": {"eV_against_the_top_on_the_structures_mesh": 0.0, "parting_O11–H12_Å": 1.51, "bonded": "O to 1 Rh; H to 1 Rh"}, "after": {"eV_against_the_top_on_the_structures_mesh": -0.57, "parting_O11–H12_Å": 3.35, "bonded": "O to 1 Rh; H to 3 Rh"}}, "at_the_top": {"bonds_to_the_slab_Å": {"O11–Rh(s)": [2.11], "H12–Rh(s)": [1.71]}, "own_bonds_Å": {"C1–C5": 1.52, "C5–C7": 1.52, "C5–O11": 1.42}, "bader_charge_e": -0.31, "bader_charges_e": {"C1": 0.01, "C5": 0.51, "C7": 0.02, "O11": -0.94}, "work_function_eV": {"the_layer_alone": 4.02, "with_it": 4.01}, "wavenumbers_cm-1": "627i 44 51 89 142 214 224 226 277 381 441 523 578 811 887 898 911 977 1090 1112 1140 1262 1280 1327 1345 1405 1417 1428 1440 2524 2858 2932 2955 2992 3002 3009", "to_the_nearest_spectators_Å": ["H3–H(l) 2.54", "O11–H(l) 2.59", "H3–H(l) 2.80"], "structure_Å": "C1 0.00 0.00 3.17; H2 0.50 0.70 3.86; H3 0.67 -0.17 2.30; H4 -0.15 -0.96 3.68; C5 -1.33 0.58 2.69; H6 -1.80 -0.18 2.00; C7 -2.31 0.85 3.82; H8 -2.51 -0.06 4.40; H9 -1.90 1.62 4.50; H10 -3.26 1.23 3.41; O11 -1.11 1.79 1.97; H12 -2.36 2.06 1.18; Rh(s) -0.68 1.66 -0.09; Rh(s) -3.40 1.68 -0.13; H(l) 3.09 -0.88 2.52; H(l) 1.27 2.74 2.34; H(l) 1.97 -2.63 2.52"}}, "notes": ["Some of the clean face's values are from a cell of another width.", "In RPBE the reactant lies above the free molecule at this structure, so barriers and rates from that state mean little there."], "doubts": ["The barrier to getting through the layer from the gas has no estimate here, and may be what limits this step."], "run_times": ["a search for a fragment's layers with the learned potential PET-MAD (160 atoms): 1,438 s on 16 vCPUs (AMD EPYC).", "anneals by molecular dynamics, and relaxations with a learned potential, and not DFT (130 atoms): 100 s on one shared H100.", "relaxations with a learned potential, and not DFT (130 atoms): 1 s on one shared H100.", "rev-vdW-DF2 relaxation of a slab in our DFT code, 4 runs (130 atoms): 118 to 147 s each on 16 vCPUs (AMD EPYC).", "rev-vdW-DF2 single point on a slab in our DFT code, with a search for lower electronic states, 3 runs (130 to 142 atoms): 117 to 1,917 s each on 16 vCPUs (AMD EPYC, Intel Xeon).", "a search for a fragment's poses with the learned potential PET-MAD (112 atoms): 1,099 s on 16 vCPUs (AMD EPYC).", "a search for a step's saddles with the learned potential PET-MAD, 2 runs (112 to 142 atoms): 800 to 1,627 s each on 16 vCPUs (AMD EPYC).", "a search for a fragment's poses among spectators with the learned potential PET-MAD (142 atoms): 814 s on 16 vCPUs (Intel Xeon).", "rev-vdW-DF2 search for a saddle and its ends in our DFT code, with the learned potential PET-MAD choosing the steps (142 atoms): 1,400 s on 16 vCPUs (AMD EPYC).", "r²SCAN+rVV10 single point on a slab in our DFT code, with a search for lower electronic states, 2 runs (130 to 142 atoms): 287 to 1,107 s each on 16 vCPUs (AMD EPYC, Intel Xeon).", "optB88-vdW single point on a slab in our DFT code, with a search for lower electronic states, 2 runs (130 to 142 atoms): 89 to 209 s each on 16 vCPUs (AMD EPYC, Intel Xeon).", "RPBE single point on a slab in our DFT code, with a search for lower electronic states, 2 runs (130 to 142 atoms): 79 to 189 s each on 16 vCPUs (AMD EPYC, Intel Xeon).", "rev-vdW-DF2 force constants of an adsorbate by finite differences in our DFT code, 2 runs (142 atoms): 2,670 to 3,822 s each on 16 vCPUs (Intel Xeon)."]}